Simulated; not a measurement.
{"formula": "Gd2YMg3Rh2Cu", "space_group": "Amm2", "property": "electric field gradients and quadrupole couplings", "method": {"name": "r²SCAN", "program": "dft", "known_error": "In our tests on 74 crystals, none a known magnet or with a U, 83 quadrupole couplings lay typically 10% from the measured ones, but small ones can be far off, and in four salts with nearly degenerate d orbitals Fe's Mössbauer splittings were mostly 1.6 to 3 times too large."}, "notes": ["The gradients are for atoms at rest. Vzz is the tensor's principal value of largest size. A coupling is the size of eQVzz/h, for the isotope's tabulated quadrupole moment Q (Stone, IAEA, INDC(NDS)-0833, 2021). A site's number counts its element's sites in the structure's order.", "Spin–orbit coupling is left out, which can move the gradients at and beside Gd. In our tests it moved some heavy elements' by next to nothing, and Bi's in Bi₂Se₃ by over half.", "The gradient at Gd is less sure than the known error says: in our tests on three metals, Gd's was 0.4 to 1.6 times the measured one.", "The gradients are those of the magnetic state, whose order, uneven filling of the orbitals or slight distortion can give a site a gradient or an asymmetry that the structure's symmetry forbids. Where it makes a site's atoms differ, the largest is given. An NQR line leaves out the hyperfine field of that order, which would split it.", "The remaining notes are on the crystal's structure and ground state.", "r²SCAN can choose the wrong magnetic order in a metal."], "values": {"sites": {"Gd": {"Vzz_1e21_V_per_m2": 6.17, "asymmetry": 0.71, "isotope": "155Gd", "quadrupole_coupling_size_MHz": 190, "highest_NQR_line_MHz": 102}, "Y": {"Vzz_1e21_V_per_m2": 3.92, "asymmetry": 0.71}, "Mg1": {"Vzz_1e21_V_per_m2": -0.41, "asymmetry": 0.05, "isotope": "25Mg", "quadrupole_coupling_size_MHz": 1.97, "highest_NQR_line_MHz": 0.59}, "Mg2": {"Vzz_1e21_V_per_m2": -0.38, "asymmetry": 0.12, "isotope": "25Mg", "quadrupole_coupling_size_MHz": 1.84, "highest_NQR_line_MHz": 0.551}, "Rh": {"Vzz_1e21_V_per_m2": 6.82, "asymmetry": 0.27}, "Cu": {"Vzz_1e21_V_per_m2": 1.49, "asymmetry": 0.39, "Vzz_axis": "along a", "isotope": "63Cu", "quadrupole_coupling_size_MHz": 7.92, "highest_NQR_line_MHz": 4.06}}}, "structure": {"cell": {"a": 3.97, "b": 12.848, "c": 7.376}, "sites": [["Gd", "4d", 0, 0.2088, 0], ["Y", "2a", 0, 0, 0.3729], ["Mg", "2b", 0.5, 0, 0.0349], ["Mg", "4e", 0.5, 0.1208, 0.6677], ["Rh", "4e", 0.5, 0.1673, 0.2899], ["Cu", "2a", 0, 0, 0.7896]], "relaxed_in": "r²SCAN", "starting_structure": "a calculated one from the Open Quantum Materials Database"}, "ground_state": {"method": "r²SCAN", "program": "dft", "energy_above_hull_meV_per_atom": 5, "magnetic_order": "ferromagnetic"}, "notes_on_the_results": {"notes": ["By Löwdin's projections, Cu's d orbitals hold 9.81 electrons, and dxy + dx²−y² − (dxz + dyz)/2 − dz² is −0.02, with z along the axis of Vzz. These counts move charge from anions to cations, so they compare only between sites with like neighbours, and to about 0.03 electron. A positive imbalance makes Vzz more positive, but uneven p orbitals, which aren't counted, often outweigh it.", "At Gd, Y, Mg1, Mg2 and Rh, a coarser mesh of k-points may change the gradient by up to a quarter, or by 0.04 × 10²¹ V/m² where it is small."]}, "run_times": {"this_property": ["r²SCAN single point with electric field gradients, 2 runs (9 atoms, spin-polarised): 2.5 min (1,040 k-points) and 7.7 min (2,112 k-points) on 16 vCPUs (Intel Xeon).", "r²SCAN single point (9 atoms, 512 k-points, spin-polarised): 41 s on 16 vCPUs (AMD EPYC).", "Together these used 2.9 vCPU-hours."]}}